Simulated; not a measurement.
{"property": "adsorption energy", "adsorbate": "XeF2", "adsorbate_name": "xenon difluoride", "adsorbate_formula": "F2Xe", "surface": "bare Ta(110)", "series": ["Adsorption of fluorinating gases on bare Ta(110), changing the gas", "Adsorption of XeF2 on the close-packed faces of bare metals, changing the metal"], "definition": "The energy of the slab with one adsorbate, less those of the relaxed clean slab and the free adsorbate, so that a negative one means binding. It has no zero-point, thermal or spin–orbit term.", "method": "Plane-wave PAW DFT, with a dipole correction and Gaussian smearing of 0.2 eV, extrapolated to none. r²SCAN+rVV10 relaxed the slabs at a cutoff of 570 eV with a shifted 3×3 mesh. rev-vdW-DF2 and vdW-DF2 each relaxed the lowest structure and its references again, with no search of its own (so a looser form may be lower in it) and with the slab scaled to its own lattice, at 510 eV (570 for vdW-DF2). The free adsorbate is in a box, at Γ with 0.01 eV of smearing. The DFT code's cutoffs are the middle of a smooth edge, and its single points have its search for lower electronic states. The slab's runs have no spin.", "slab": "The slab was cut from the bulk crystal, with 4 atomic layers. The lowest 2 are held at the bulk's places. Its cell has 64 Ta, and one adsorbate on one side, which is 0.81 per nm².", "search": "The learned potential PET-MAD with D3 and another learned potential proposed poses from 208 starts and 24 further moves. DFT took a few steps in 7 trials, and went on to relax 4. The search was for the whole molecule, and didn't look for its reactions, whose products may lie much lower. Starts were put in contact, so a barrier may lie between the gas and a structure here.", "known_errors": "Against 21 measured energies of atoms, CH₃, CO and NO on late transition metals, most at a higher coverage than ours, r²SCAN+rVV10 failed our check. It missed them by 0.55 eV on average (23% of their mean), always binding too strongly, and changes between like cases by 0.14 eV (38%). The other methods' errors in the energies were 20% in rev-vdW-DF2, 8% in vdW-DF2 and 8% in RPBE. For CO and NO alone r²SCAN+rVV10's error was 51%, and it put CO on another site on 4 of 5 metals where it is measured on top. None of those adsorbates had F or Xe. Against the RPA on its own structures, on Cu, Ru, Mo and TiN, r²SCAN+rVV10 bound molecules more strongly by 0.42 eV on average (44%, in 38 cases), and atoms and radicals by 0.45 eV (12%, in 17). rev-vdW-DF2 did so by 21% and 13%. In 70 random cases, two searches that were at least as thorough as this one differed by over 0.05 eV in five (by up to 1.2 eV, or about 50%), and in a sixth only one of them found a minimum with the molecule whole. So a lower structure is missed in a few per cent or more. In 25 cases, 1.3 to 2 times the area moved the energy by 0.02 eV on average (1%), and 0.19 at most. On ten metallic faces two more held layers moved CO's and O's energies by 0.06 eV on average (2%), and by 0.13 at most.", "outcome": "No start stayed whole when DFT relaxed it, even one that began with no bond to the surface, so there is no value for the whole adsorbate. The rest is for the lowest product of those starts or of the same at other sites, which needn't be the lowest that there is.", "energy_of_that_product_eV": {"r²SCAN+rVV10": -8.87, "rev-vdW-DF2": -7.89, "vdW-DF2": -8.0}, "agreement": "The 3 functionals agree on the sign. They span 0.98 eV, or 11% of r²SCAN+rVV10's value.", "in_r²SCAN+rVV10": {"geometry": {"about": "A bond here is a distance within 0.4 Å of the sum of two covalent radii, or 0.3 Å with H.", "binding": "It is split into Xe (with no bond to the surface) and 2 × F (bonded to the surface's Ta). Within the adsorbate 2 Xe–F bonds opened.", "bonds_to_the_surface": {"adsorbate F (which had bonds to 1 Xe) to surface Ta": {"ang": [2.19, 2.2, 2.22, 2.22, 2.25, 2.31], "bond_index_ICOBI": [0.25, 0.27, 0.26, 0.25, 0.21, 0.2]}}, "height_of_its_lowest_F_over_the_outermost_Ta_ang": 1.37, "largest_move_in_the_slab_but_for_H_ang": {"Ta": 0.13}, "shortest_distance_to_its_periodic_images_ang": 6.94}, "rVV10's_term_within_the_whole_eV": -0.3, "bader_charges_e": {"net_on_the_adsorbate's_atoms": -1.59, "at_its_closest_bonds_before_and_after": {"adsorbate F (which had bonds to 1 Xe)": [-0.6, -0.79], "surface Ta": [-0.13, 0.37]}}, "dipole_of_the_free_adsorbate_debye": 0.0, "work_function_clean_and_covered_eV": [4.98, 4.58], "d_band_centre_of_the_clean_site_from_the_fermi_level_eV": {"Ta": 1.24}, "other_relaxed_structures": [{"binding": "It is split into Xe (with no bond to the surface) and 2 × F (bonded to the surface's Ta). Within the adsorbate 2 Xe–F bonds opened.", "energy_from_the_same_zero_eV": -8.83}], "structure": {"about": "In Å, from the slab's nearest atom, with z along the outward normal.", "cell_ang": [[11.41, 0.0, 0.0], [-3.803, 10.757, 0.0], [0.0, 0.0, 28.0]], "adsorbate": ["Xe -3.58 2.59 3.55", "F 1.43 1.07 1.33", "F -1.32 1.14 1.33"], "nearest_atoms_of_the_slab": ["Ta 0.00 0.00 0.00", "Ta 1.85 2.77 0.01", "Ta -1.08 2.86 -0.05", "Ta 2.88 0.01 -0.04", "Ta -2.89 0.09 0.00", "Ta -3.96 2.85 -0.04", "Ta 0.89 1.43 -2.25", "Ta -1.97 1.43 -2.26", "Ta 4.66 2.78 -0.08", "Ta 0.93 -2.63 -0.05"]}}, "as_the_other_functionals_relaxed_it": {"rev-vdW-DF2": {"lattice_longer_by_percent": 0.2, "bond_from_its_F_to_Ta_ang": 2.21}, "vdW-DF2": {"lattice_longer_by_percent": 2.7, "bond_from_its_F_to_Ta_ang": 2.25}}, "orbital_levels_from_the_vacuum_eV": {"about": "An empty level within 1.2 eV of the vacuum is left out.", "r²SCAN+rVV10": {"free_adsorbate": {"highest_filled": -8.55, "lowest_empty": -3.85}}}, "runs_below": "They are those on the slab with its adsorbate, and any that ran out of memory. The references' had like inputs, and are left out with their warnings. The first steps were stopped after six on purpose, which the DFT code can call a failure.", "run_times": ["relaxations with a learned potential, and not DFT (67 atoms): 29 s on one shared H100.", "search for poses with the learned potential PET-MAD-S 1.6.0 and D3 (67 atoms): 414 s on 16 vCPUs (AMD EPYC).", "run in the DFT code that needed more memory, 10 runs: 136 to 841 s each on 8 vCPUs (AMD EPYC, Intel Xeon).", "r²SCAN+rVV10 first steps from several poses in the DFT code, 2 runs (67 atoms): 1,251 to 1,267 s each on 16 vCPUs (AMD EPYC, Intel Xeon).", "r²SCAN+rVV10 relaxation, 3 runs (67 atoms): 351 to 1,206 s each on 16 vCPUs (AMD EPYC, Intel Xeon).", "r²SCAN+rVV10 single point, 2 runs (67 atoms): 650 to 2,276 s each on 16 vCPUs (Intel Xeon).", "rev-vdW-DF2 relaxation (67 atoms): 238 s on 16 vCPUs (AMD EPYC).", "rev-vdW-DF2 single point (67 atoms): 129 s on 16 vCPUs (Intel Xeon).", "vdW-DF2 relaxation (67 atoms): 588 s on 16 vCPUs (AMD EPYC).", "vdW-DF2 single point (67 atoms): 159 s on 16 vCPUs (AMD EPYC)."]}